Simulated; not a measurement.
{"material": "amorphous Si₀.₆Zr₀.₄O₁.₂₂N₀.₅₂ on 4H-SiC", "family": "amorphous insulators on GaN and silicon carbide", "design": {"channel": "4H-SiC", "host": "Si", "guest": "Zr", "share": 0.4, "nitrogen": 0.3}, "what": "one periodic stack of amorphous Si₀.₆Zr₀.₄O₁.₂₂N₀.₅₂ and 4H-SiC(0001), with two interfaces", "formula": "Zr16C120H24N24O56Si144", "method": "Quenched from the melt with the learned potential PET-MAD, and partly relaxed in r²SCAN with the channel's inner planes held. The barriers use this stack's line-up, HSE06 edges for the channel, and dielectric-dependent PBE0 edges for the vibrating glass. The channel is two mirrored halves, whose backs are capped with hydrogen and face each other across a gap.", "check_against_measurements": {"summary": "Barriers for holes were compared with 18 photoemission values from three groups, mostly of simple oxides on GaN. A change of insulator within one group's values was 0.63 eV off, against 1.03 eV for predicting no change, but among the metal oxides alone it was hardly better than predicting no change. Barriers for electrons failed the same check (1.6 eV off, no better than no change), and oxynitrides, the interface's own dipole and the other properties are unchecked.", "properties": {"barrier for holes": {"bar": "missed, with an error in a change of 0.63 eV, where 0.5 was allowed and predicting no change gives 1.03", "least_change_taken_as_resolved": "0.65 eV"}}, "failed": {"barrier for electrons": "an error in a change of 1.63 eV, against a bar of 0.50 and 1.60 for predicting no change"}}, "caveats": ["The hybrid's gaps of these glasses can miss those of real films by about 2 eV either way. Silica's is 9.9 eV against a measured 8.9 (Afanas'ev and Stesmans, 2000), and MgO's barriers on GaN are 2.3 eV for holes and 0.1 for electrons, against a measured 1.2 and 2.8 (Supardan and colleagues, 2019)."], "caution": "Some of these results are doubtful; see the notes after them.", "against_photoemission": "This very pair wasn't compared. In the check's SiO₂ on 4H-SiC, the insulator's conduction edge over the channel's valence edge is 0.13 eV above one group's measured value, and the barrier for holes is 0.88 eV above one group's measured value. Nitrogen moves the valence edge, and this design may miss by another amount.", "quench_ps": 13.8, "barriers_ev": {"electrons": 0.714, "holes": 1.457}, "r2scan_gap_at_one_k_point_ev": 1.542, "largest_force_left_ev_angstrom": 0.166, "structure_from_learned_potential": {"lattice_angstrom": [[9.228, 5.328, 0.0], [-9.228, 5.328, 0.0], [0.0, 0.0, 45.69]], "sites_fractional": [["Si", 0.9977, 0.5018, 0.598], ["Si", 0.1693, 0.8415, 0.5998], ["Si", 0.9922, 0.9934, 0.6022], ["Si", 0.1657, 0.3416, 0.6016], ["Si", 0.3344, 0.6729, 0.5961], ["Si", 0.3366, 0.1712, 0.6014], ["Si", 0.4969, 0.5038, 0.5994], ["Si", 0.6636, 0.8354, 0.5994], ["Si", 0.4942, 0.0002, 0.5998], ["Si", 0.6682, 0.3382, 0.5996], ["Si", 0.8391, 0.6673, 0.5963], ["Si", 0.8351, 0.1707, 0.6039], ["C", 0.1645, 0.6712, 0.5859], ["C", 0.333, 0.0052, 0.585], ["C", 0.1639, 0.1679, 0.5897], ["C", 0.3321, 0.5022, 0.5846], ["C", 0.5016, 0.8392, 0.5848], ["C", 0.501, 0.3378, 0.5866], ["C", 0.6686, 0.669, 0.5863], ["C", 0.8321, 0.0037, 0.5876], ["C", 0.6669, 0.1687, 0.5885], ["C", 0.8321, 0.4993, 0.584], ["C", 0.0021, 0.8366, 0.5853], ["C", 0.9976, 0.3338, 0.5867], ["Si", 0.166, 0.6676, 0.5444], ["Si", 0.3331, 0.0011, 0.5445], ["Si", 0.1658, 0.1666, 0.5462], ["Si", 0.3328, 0.4994, 0.5441], ["Si", 0.5008, 0.835, 0.5441], ["Si", 0.4999, 0.3337, 0.5449], ["Si", 0.6666, 0.6669, 0.5445], ["Si", 0.8335, 0.0015, 0.5456], ["Si", 0.6671, 0.1669, 0.5457], ["Si", 0.8327, 0.4993, 0.5435], ["Si", 0.001, 0.8347, 0.5443], ["Si", 0.9993, 0.3325, 0.5452], ["C", 0.1667, 0.5, 0.531], ["C", 0.3333, 0.8333, 0.531], ["C", 0.1667, 1.0, 0.531], ["C", 0.3333, 0.3333, 0.531], ["C", 0.5, 0.6667, 0.531], ["C", 0.5, 0.1667, 0.531], ["C", 0.6667, 0.5, 0.531], ["C", 0.8333, 0.8333, 0.531], ["C", 0.6667, 1.0, 0.531], ["C", 0.8333, 0.3333, 0.531], ["C", 0.0, 0.6667, 0.531], ["C", 0.0, 0.1667, 0.531], ["Si", 0.1667, 0.5, 0.4896], ["Si", 0.3333, 0.8333, 0.4896], ["Si", 0.1667, 1.0, 0.4896], ["Si", 0.3333, 0.3333, 0.4896], ["Si", 0.5, 0.6667, 0.4896], ["Si", 0.5, 0.1667, 0.4896], ["Si", 0.6667, 0.5, 0.4896], ["Si", 0.8333, 0.8333, 0.4896], ["Si", 0.6667, 1.0, 0.4896], ["Si", 0.8333, 0.3333, 0.4896], ["Si", 0.0, 0.6667, 0.4896], ["Si", 0.0, 0.1667, 0.4896], ["C", 0.1667, 0.6667, 0.4758], ["C", 0.3333, 0.0, 0.4758], ["C", 0.1667, 0.1667, 0.4758], ["C", 0.3333, 0.5, 0.4758], ["C", 0.5, 0.8333, 0.4758], ["C", 0.5, 0.3333, 0.4758], ["C", 0.6667, 0.6667, 0.4758], ["C", 0.8333, 0.0, 0.4758], ["C", 0.6667, 0.1667, 0.4758], ["C", 0.8333, 0.5, 0.4758], ["C", 0.0, 0.8333, 0.4758], ["C", 0.0, 0.3333, 0.4758], ["Si", 0.1667, 0.6667, 0.4344], ["Si", 0.3333, 0.0, 0.4344], ["Si", 0.1667, 0.1667, 0.4344], ["Si", 0.3333, 0.5, 0.4344], ["Si", 0.5, 0.8333, 0.4344], ["Si", 0.5, 0.3333, 0.4344], ["Si", 0.6667, 0.6667, 0.4344], ["Si", 0.8333, 0.0, 0.4344], ["Si", 0.6667, 0.1667, 0.4344], ["Si", 0.8333, 0.5, 0.4344], ["Si", 0.0, 0.8333, 0.4344], ["Si", 0.0, 0.3333, 0.4344], ["C", 1.0, 0.5, 0.4208], ["C", 0.1667, 0.8333, 0.4208], ["C", 0.0, 0.0, 0.4208], ["C", 0.1667, 0.3333, 0.4208], ["C", 0.3333, 0.6667, 0.4208], ["C", 0.3333, 0.1667, 0.4208], ["C", 0.5, 0.5, 0.4208], ["C", 0.6667, 0.8333, 0.4208], ["C", 0.5, 1.0, 0.4208], ["C", 0.6667, 0.3333, 0.4208], ["C", 0.8333, 0.6667, 0.4208], ["C", 0.8333, 0.1667, 0.4208], ["Si", 1.0, 0.5, 0.3794], ["Si", 0.1667, 0.8333, 0.3794], ["Si", 0.0, 0.0, 0.3794], ["Si", 0.1667, 0.3333, 0.3794], ["Si", 0.3333, 0.6667, 0.3794], ["Si", 0.3333, 0.1667, 0.3794], ["Si", 0.5, 0.5, 0.3794], ["Si", 0.6667, 0.8333, 0.3794], ["Si", 0.5, 1.0, 0.3794], ["Si", 0.6667, 0.3333, 0.3794], ["Si", 0.8333, 0.6667, 0.3794], ["Si", 0.8333, 0.1667, 0.3794], ["C", 0.1667, 0.6667, 0.3655], ["C", 0.3333, 0.0, 0.3655], ["C", 0.1667, 0.1667, 0.3655], ["C", 0.3333, 0.5, 0.3655], ["C", 0.5, 0.8333, 0.3655], ["C", 0.5, 0.3333, 0.3655], ["C", 0.6667, 0.6667, 0.3655], ["C", 0.8333, 0.0, 0.3655], ["C", 0.6667, 0.1667, 0.3655], ["C", 0.8333, 0.5, 0.3655], ["C", 0.0, 0.8333, 0.3655], ["C", 0.0, 0.3333, 0.3655], ["H", 0.1667, 0.6667, 0.3421], ["H", 0.3333, 0.0, 0.3421], ["H", 0.1667, 0.1667, 0.3421], ["H", 0.3333, 0.5, 0.3421], ["H", 0.5, 0.8333, 0.3421], ["H", 0.5, 0.3333, 0.3421], ["H", 0.6667, 0.6667, 0.3421], ["H", 0.8333, 0.0, 0.3421], ["H", 0.6667, 0.1667, 0.3421], ["H", 0.8333, 0.5, 0.3421], ["H", 0.0, 0.8333, 0.3421], ["H", 0.0, 0.3333, 0.3421], ["Si", 0.0117, 0.5055, 0.0006], ["Si", 0.1656, 0.8382, 0.001], ["Si", 0.0011, 0.002, 0.9993], ["Si", 0.1663, 0.3342, 0.9996], ["Si", 0.3386, 0.6815, 0.0013], ["Si", 0.3406, 0.1745, 0.0], ["Si", 0.5101, 0.5041, 0.9974], ["Si", 0.6712, 0.8385, 0.9986], ["Si", 0.4991, 0.0041, 0.9997], ["Si", 0.6723, 0.338, 0.0008], ["Si", 0.8352, 0.6664, 0.0015], ["Si", 0.8362, 0.1655, 0.0], ["C", 0.1708, 0.6737, 0.0151], ["C", 0.3346, 0.0045, 0.0143], ["C", 0.1689, 0.1698, 0.0131], ["C", 0.3374, 0.5058, 0.0104], ["C", 0.5067, 0.841, 0.0142], ["C", 0.5058, 0.3395, 0.0143], ["C", 0.6688, 0.6704, 0.0136], ["C", 0.8364, 0.0014, 0.0142], ["C", 0.669, 0.1684, 0.0125], ["C", 0.8414, 0.5021, 0.0144], ["C", 0.0, 0.8363, 0.0139], ["C", 0.0018, 0.3342, 0.0138], ["Si", 0.1672, 0.668, 0.0558], ["Si", 0.3337, 0.0009, 0.0552], ["Si", 0.1666, 0.167, 0.0548], ["Si", 0.3346, 0.501, 0.0541], ["Si", 0.5015, 0.8349, 0.0552], ["Si", 0.5011, 0.3349, 0.0551], ["Si", 0.6665, 0.6672, 0.0548], ["Si", 0.8338, 0.9997, 0.0551], ["Si", 0.6667, 0.1666, 0.0547], ["Si", 0.8348, 0.5002, 0.0554], ["Si", 0.9999, 0.8341, 0.0553], ["Si", 0.0, 0.333, 0.0552], ["C", 0.1667, 0.5, 0.0688], ["C", 0.3333, 0.8333, 0.0688], ["C", 0.1667, 1.0, 0.0688], ["C", 0.3333, 0.3333, 0.0688], ["C", 0.5, 0.6667, 0.0688], ["C", 0.5, 0.1667, 0.0688], ["C", 0.6667, 0.5, 0.0688], ["C", 0.8333, 0.8333, 0.0688], ["C", 0.6667, 1.0, 0.0688], ["C", 0.8333, 0.3333, 0.0688], ["C", 0.0, 0.6667, 0.0688], ["C", 0.0, 0.1667, 0.0688], ["Si", 0.1667, 0.5, 0.1102], ["Si", 0.3333, 0.8333, 0.1102], ["Si", 0.1667, 1.0, 0.1102], ["Si", 0.3333, 0.3333, 0.1102], ["Si", 0.5, 0.6667, 0.1102], ["Si", 0.5, 0.1667, 0.1102], ["Si", 0.6667, 0.5, 0.1102], ["Si", 0.8333, 0.8333, 0.1102], ["Si", 0.6667, 1.0, 0.1102], ["Si", 0.8333, 0.3333, 0.1102], ["Si", 0.0, 0.6667, 0.1102], ["Si", 0.0, 0.1667, 0.1102], ["C", 0.1667, 0.6667, 0.124], ["C", 0.3333, 0.0, 0.124], ["C", 0.1667, 0.1667, 0.124], ["C", 0.3333, 0.5, 0.124], ["C", 0.5, 0.8333, 0.124], ["C", 0.5, 0.3333, 0.124], ["C", 0.6667, 0.6667, 0.124], ["C", 0.8333, 0.0, 0.124], ["C", 0.6667, 0.1667, 0.124], ["C", 0.8333, 0.5, 0.124], ["C", 0.0, 0.8333, 0.124], ["C", 0.0, 0.3333, 0.124], ["Si", 0.1667, 0.6667, 0.1653], ["Si", 0.3333, 0.0, 0.1653], ["Si", 0.1667, 0.1667, 0.1653], ["Si", 0.3333, 0.5, 0.1653], ["Si", 0.5, 0.8333, 0.1653], ["Si", 0.5, 0.3333, 0.1653], ["Si", 0.6667, 0.6667, 0.1653], ["Si", 0.8333, 0.0, 0.1653], ["Si", 0.6667, 0.1667, 0.1653], ["Si", 0.8333, 0.5, 0.1653], ["Si", 0.0, 0.8333, 0.1653], ["Si", 0.0, 0.3333, 0.1653], ["C", 1.0, 0.5, 0.179], ["C", 0.1667, 0.8333, 0.179], ["C", 0.0, 0.0, 0.179], ["C", 0.1667, 0.3333, 0.179], ["C", 0.3333, 0.6667, 0.179], ["C", 0.3333, 0.1667, 0.179], ["C", 0.5, 0.5, 0.179], ["C", 0.6667, 0.8333, 0.179], ["C", 0.5, 1.0, 0.179], ["C", 0.6667, 0.3333, 0.179], ["C", 0.8333, 0.6667, 0.179], ["C", 0.8333, 0.1667, 0.179], ["Si", 1.0, 0.5, 0.2204], ["Si", 0.1667, 0.8333, 0.2204], ["Si", 0.0, 0.0, 0.2204], ["Si", 0.1667, 0.3333, 0.2204], ["Si", 0.3333, 0.6667, 0.2204], ["Si", 0.3333, 0.1667, 0.2204], ["Si", 0.5, 0.5, 0.2204], ["Si", 0.6667, 0.8333, 0.2204], ["Si", 0.5, 1.0, 0.2204], ["Si", 0.6667, 0.3333, 0.2204], ["Si", 0.8333, 0.6667, 0.2204], ["Si", 0.8333, 0.1667, 0.2204], ["C", 0.1667, 0.6667, 0.2342], ["C", 0.3333, 0.0, 0.2342], ["C", 0.1667, 0.1667, 0.2342], ["C", 0.3333, 0.5, 0.2342], ["C", 0.5, 0.8333, 0.2342], ["C", 0.5, 0.3333, 0.2342], ["C", 0.6667, 0.6667, 0.2342], ["C", 0.8333, 0.0, 0.2342], ["C", 0.6667, 0.1667, 0.2342], ["C", 0.8333, 0.5, 0.2342], ["C", 0.0, 0.8333, 0.2342], ["C", 0.0, 0.3333, 0.2342], ["H", 0.1667, 0.6667, 0.2576], ["H", 0.3333, 0.0, 0.2576], ["H", 0.1667, 0.1667, 0.2576], ["H", 0.3333, 0.5, 0.2576], ["H", 0.5, 0.8333, 0.2576], ["H", 0.5, 0.3333, 0.2576], ["H", 0.6667, 0.6667, 0.2576], ["H", 0.8333, 0.0, 0.2576], ["H", 0.6667, 0.1667, 0.2576], ["H", 0.8333, 0.5, 0.2576], ["H", 0.0, 0.8333, 0.2576], ["H", 0.0, 0.3333, 0.2576], ["N", 0.7125, 0.5484, 0.6758], ["O", 0.909, 0.4821, 0.6824], ["O", 0.4943, 0.2197, 0.855], ["O", 0.329, 0.587, 0.6801], ["O", 0.3513, 0.3345, 0.6968], ["O", 0.2876, 0.5277, 0.8056], ["O", 0.2015, 0.3769, 0.762], ["O", 0.8439, 0.147, 0.9645], ["O", 0.943, 0.7913, 0.9192], ["Zr", 0.2274, 0.7956, 0.8756], ["Si", 0.0642, 0.8968, 0.9414], ["O", 0.9544, 0.9425, 0.6367], ["Zr", 0.6181, 0.2643, 0.8201], ["O", 0.2883, 0.5427, 0.9281], ["N", 0.7488, 0.7192, 0.759], ["Si", 0.1306, 0.4529, 0.9424], ["O", 0.3515, 0.1959, 0.9653], ["Si", 0.947, 0.8362, 0.82], ["Zr", 0.7855, 0.7792, 0.6584], ["O", 0.4706, 0.995, 0.9639], ["N", 0.3338, 0.0061, 0.6889], ["O", 0.628, 0.7025, 0.903], ["Si", 0.1905, 0.2939, 0.8654], ["Zr", 0.287, 0.1432, 0.7169], ["Si", 0.8824, 0.422, 0.7764], ["O", 0.361, 0.1019, 0.8091], ["N", 0.8506, 0.1863, 0.6422], ["N", 0.8431, 0.0062, 0.7443], ["O", 0.026, 0.6267, 0.8771], ["Si", 0.6983, 0.5011, 0.9487], ["O", 0.7925, 0.2328, 0.8788], ["Si", 0.2327, 0.9903, 0.7843], ["N", 0.358, 0.7579, 0.8481], ["O", 0.1073, 0.8746, 0.8067], ["Si", 0.3725, 0.8373, 0.7572], ["O", 0.9258, 0.8402, 0.8547], ["O", 0.1519, 0.3292, 0.9626], ["N", 0.1745, 0.3855, 0.6385], ["Si", 0.8068, 0.8856, 0.7728], ["N", 0.5355, 0.2278, 0.7158], ["O", 0.2433, 0.9776, 0.8611], ["N", 0.5066, 0.9602, 0.7348], ["Si", 0.3534, 0.5993, 0.8397], ["O", 0.058, 0.5222, 0.7751], ["O", 0.8781, 0.2128, 0.6985], ["Zr", 0.3623, 0.5313, 0.7182], ["N", 0.8026, 0.6688, 0.8118], ["O", 0.0122, 0.1933, 0.8667], ["N", 0.5432, 0.5158, 0.9593], ["Si", 0.333, 0.0024, 0.651], ["O", 0.8581, 0.6583, 0.6327], ["Si", 0.6367, 0.5761, 0.831], ["O", 0.58, 0.2131, 0.7735], ["O", 0.3479, 0.7248, 0.966], ["Zr", 0.7179, 0.6059, 0.7195], ["O", 0.612, 0.0614, 0.6812], ["Zr", 0.5753, 0.8822, 0.8316], ["Zr", 0.6529, 0.0539, 0.7699], ["Si", 0.2161, 0.5343, 0.7745], ["O", 0.6827, 0.5202, 0.8594], ["N", 0.5625, 0.4452, 0.8022], ["O", 0.2363, 0.4643, 0.8589], ["O", 0.246, 0.8838, 0.7598], ["Zr", 0.8822, 0.4343, 0.8952], ["O", 0.0555, 0.5133, 0.9658], ["Si", 0.8477, 0.1146, 0.8799], ["O", 0.8285, 0.4028, 0.8096], ["O", 0.3452, 0.6782, 0.6313], ["N", 0.6782, 0.8527, 0.9606], ["N", 0.2764, 0.2877, 0.8949], ["Si", 0.7197, 0.5782, 0.781], ["O", 0.5698, 0.6527, 0.7077], ["Si", 0.3355, 0.5376, 0.6471], ["O", 0.9325, 0.9518, 0.7978], ["Zr", 0.7994, 0.6933, 0.8882], ["O", 0.8838, 0.8105, 0.7035], ["O", 0.8289, 0.6447, 0.9664], ["O", 0.1851, 0.8677, 0.6358], ["O", 0.7955, 0.9607, 0.6837], ["O", 0.1263, 0.4018, 0.7091], ["Si", 0.7715, 0.0975, 0.6731], ["O", 0.6561, 0.8221, 0.6352], ["Si", 0.5935, 0.3229, 0.7473], ["O", 0.6794, 0.8951, 0.7905], ["Si", 0.3263, 0.1309, 0.8451], ["N", 0.2452, 0.1319, 0.7631], ["O", 0.4643, 0.9855, 0.6351], ["Si", 0.8299, 0.5109, 0.6545], ["N", 0.2513, 0.2367, 0.8345], ["Zr", 0.5004, 0.3635, 0.6639], ["O", 0.5157, 0.4248, 0.7452], ["O", 0.6856, 0.3681, 0.6364], ["Si", 0.4999, 0.0562, 0.7056], ["Si", 0.8958, 0.9642, 0.7122], ["O", 0.4506, 0.8894, 0.7891], ["O", 0.7284, 0.9756, 0.861], ["Si", 0.325, 0.856, 0.9499], ["Zr", 0.2271, 0.2063, 0.9328], ["O", 0.0101, 0.3856, 0.9176], ["O", 0.1878, 0.0135, 0.9203], ["N", 0.3624, 0.17, 0.639], ["N", 0.3218, 0.6605, 0.75], ["N", 0.9927, 0.9957, 0.9605], ["Zr", 0.0062, 0.2424, 0.7357], ["N", 0.4735, 0.5036, 0.6374], ["O", 0.0646, 0.0986, 0.7105], ["N", 0.7558, 0.5004, 0.9148], ["O", 0.9717, 0.4993, 0.6337], ["N", 0.1649, 0.8417, 0.9632], ["Zr", 0.329, 0.3123, 0.7928], ["Zr", 0.507, 0.6646, 0.9363], ["O", 0.6518, 0.0994, 0.8157], ["O", 0.6796, 0.3553, 0.9654], ["O", 0.8511, 0.0465, 0.9129], ["O", 0.8569, 0.2668, 0.7617], ["Zr", 0.0171, 0.3802, 0.668], ["Si", 0.833, 0.0037, 0.9475], ["N", 0.7719, 0.4758, 0.7567], ["O", 0.3261, 0.8336, 0.9153], ["N", 0.5357, 0.6576, 0.836]]}, "structure_after_r2scan": {"lattice_angstrom": [[9.228, 5.328, 0.0], [-9.228, 5.328, 0.0], [0.0, 0.0, 45.69]], "sites_fractional": [["Si", 0.9956, 0.4988, 0.5984], ["Si", 0.168, 0.8392, 0.5996], ["Si", 0.9936, 0.9928, 0.6014], ["Si", 0.1642, 0.3402, 0.6024], ["Si", 0.3335, 0.6704, 0.5973], ["Si", 0.336, 0.1681, 0.6017], ["Si", 0.4941, 0.4985, 0.5991], ["Si", 0.6635, 0.8318, 0.5995], ["Si", 0.4927, 0.9976, 0.5998], ["Si", 0.6661, 0.3353, 0.5993], ["Si", 0.8393, 0.6656, 0.5958], ["Si", 0.8323, 0.1656, 0.6036], ["C", 0.1636, 0.6682, 0.5865], ["C", 0.332, 0.0026, 0.5849], ["C", 0.1643, 0.1676, 0.5899], ["C", 0.3302, 0.5006, 0.5848], ["C", 0.5005, 0.8361, 0.5853], ["C", 0.4995, 0.3342, 0.5863], ["C", 0.6671, 0.6653, 0.5863], ["C", 0.8313, 0.0007, 0.5873], ["C", 0.6653, 0.166, 0.5884], ["C", 0.8312, 0.4967, 0.5839], ["C", 0.0019, 0.8352, 0.5847], ["C", 0.996, 0.3313, 0.5871], ["Si", 0.1659, 0.667, 0.5447], ["Si", 0.3329, 0.0007, 0.5445], ["Si", 0.1661, 0.1668, 0.5462], ["Si", 0.3323, 0.4993, 0.5443], ["Si", 0.5006, 0.8344, 0.5444], ["Si", 0.4996, 0.333, 0.5448], ["Si", 0.6664, 0.6662, 0.5446], ["Si", 0.8331, 0.0008, 0.5455], ["Si", 0.6667, 0.1663, 0.5456], ["Si", 0.8327, 0.4988, 0.5435], ["Si", 0.0012, 0.8345, 0.5441], ["Si", 0.9991, 0.3321, 0.5453], ["C", 0.1667, 0.5, 0.531], ["C", 0.3333, 0.8333, 0.531], ["C", 0.1667, 1.0, 0.531], ["C", 0.3333, 0.3333, 0.531], ["C", 0.5, 0.6667, 0.531], ["C", 0.5, 0.1667, 0.531], ["C", 0.6667, 0.5, 0.531], ["C", 0.8333, 0.8333, 0.531], ["C", 0.6667, 1.0, 0.531], ["C", 0.8333, 0.3333, 0.531], ["C", 0.0, 0.6667, 0.531], ["C", 0.0, 0.1667, 0.531], ["Si", 0.1667, 0.5, 0.4896], ["Si", 0.3333, 0.8333, 0.4896], ["Si", 0.1667, 1.0, 0.4896], ["Si", 0.3333, 0.3333, 0.4896], ["Si", 0.5, 0.6667, 0.4896], ["Si", 0.5, 0.1667, 0.4896], ["Si", 0.6667, 0.5, 0.4896], ["Si", 0.8333, 0.8333, 0.4896], ["Si", 0.6667, 1.0, 0.4896], ["Si", 0.8333, 0.3333, 0.4896], ["Si", 0.0, 0.6667, 0.4896], ["Si", 0.0, 0.1667, 0.4896], ["C", 0.1667, 0.6667, 0.4758], ["C", 0.3333, 0.0, 0.4758], ["C", 0.1667, 0.1667, 0.4758], ["C", 0.3333, 0.5, 0.4758], ["C", 0.5, 0.8333, 0.4758], ["C", 0.5, 0.3333, 0.4758], ["C", 0.6667, 0.6667, 0.4758], ["C", 0.8333, 0.0, 0.4758], ["C", 0.6667, 0.1667, 0.4758], ["C", 0.8333, 0.5, 0.4758], ["C", 0.0, 0.8333, 0.4758], ["C", 0.0, 0.3333, 0.4758], ["Si", 0.1667, 0.6667, 0.4344], ["Si", 0.3333, 0.0, 0.4344], ["Si", 0.1667, 0.1667, 0.4344], ["Si", 0.3333, 0.5, 0.4344], ["Si", 0.5, 0.8333, 0.4344], ["Si", 0.5, 0.3333, 0.4344], ["Si", 0.6667, 0.6667, 0.4344], ["Si", 0.8333, 0.0, 0.4344], ["Si", 0.6667, 0.1667, 0.4344], ["Si", 0.8333, 0.5, 0.4344], ["Si", 0.0, 0.8333, 0.4344], ["Si", 0.0, 0.3333, 0.4344], ["C", 1.0, 0.5, 0.4208], ["C", 0.1667, 0.8333, 0.4208], ["C", 0.0, 0.0, 0.4208], ["C", 0.1667, 0.3333, 0.4208], ["C", 0.3333, 0.6667, 0.4208], ["C", 0.3333, 0.1667, 0.4208], ["C", 0.5, 0.5, 0.4208], ["C", 0.6667, 0.8333, 0.4208], ["C", 0.5, 1.0, 0.4208], ["C", 0.6667, 0.3333, 0.4208], ["C", 0.8333, 0.6667, 0.4208], ["C", 0.8333, 0.1667, 0.4208], ["Si", 1.0, 0.5, 0.3794], ["Si", 0.1667, 0.8333, 0.3794], ["Si", 0.0, 0.0, 0.3794], ["Si", 0.1667, 0.3333, 0.3794], ["Si", 0.3333, 0.6667, 0.3794], ["Si", 0.3333, 0.1667, 0.3794], ["Si", 0.5, 0.5, 0.3794], ["Si", 0.6667, 0.8333, 0.3794], ["Si", 0.5, 1.0, 0.3794], ["Si", 0.6667, 0.3333, 0.3794], ["Si", 0.8333, 0.6667, 0.3794], ["Si", 0.8333, 0.1667, 0.3794], ["C", 0.1667, 0.6667, 0.3655], ["C", 0.3333, 0.0, 0.3655], ["C", 0.1667, 0.1667, 0.3655], ["C", 0.3333, 0.5, 0.3655], ["C", 0.5, 0.8333, 0.3655], ["C", 0.5, 0.3333, 0.3655], ["C", 0.6667, 0.6667, 0.3655], ["C", 0.8333, 0.0, 0.3655], ["C", 0.6667, 0.1667, 0.3655], ["C", 0.8333, 0.5, 0.3655], ["C", 0.0, 0.8333, 0.3655], ["C", 0.0, 0.3333, 0.3655], ["H", 0.1667, 0.6667, 0.3421], ["H", 0.3333, 0.0, 0.3421], ["H", 0.1667, 0.1667, 0.3421], ["H", 0.3333, 0.5, 0.3421], ["H", 0.5, 0.8333, 0.3421], ["H", 0.5, 0.3333, 0.3421], ["H", 0.6667, 0.6667, 0.3421], ["H", 0.8333, 0.0, 0.3421], ["H", 0.6667, 0.1667, 0.3421], ["H", 0.8333, 0.5, 0.3421], ["H", 0.0, 0.8333, 0.3421], ["H", 0.0, 0.3333, 0.3421], ["Si", 0.0084, 0.5009, 0.0004], ["Si", 0.1631, 0.8334, 0.0008], ["Si", 0.9988, 0.9976, 0.9992], ["Si", 0.1639, 0.3303, 0.9996], ["Si", 0.3357, 0.6763, 0.0013], ["Si", 0.3382, 0.1703, 0.9998], ["Si", 0.5075, 0.4997, 0.9977], ["Si", 0.668, 0.8338, 0.9987], ["Si", 0.496, 0.9995, 0.9995], ["Si", 0.6695, 0.3333, 0.0011], ["Si", 0.8321, 0.6616, 0.0014], ["Si", 0.8337, 0.161, 0.9997], ["C", 0.168, 0.6693, 0.0149], ["C", 0.3321, 0.0007, 0.0141], ["C", 0.1668, 0.1661, 0.0128], ["C", 0.3352, 0.5019, 0.0105], ["C", 0.5038, 0.8369, 0.0141], ["C", 0.5033, 0.3351, 0.0143], ["C", 0.6668, 0.6667, 0.0137], ["C", 0.8344, 0.9976, 0.0141], ["C", 0.6668, 0.1641, 0.0124], ["C", 0.8391, 0.4983, 0.0144], ["C", 0.9977, 0.832, 0.0136], ["C", 0.9992, 0.3302, 0.0137], ["Si", 0.1668, 0.6674, 0.0556], ["Si", 0.3332, 0.0002, 0.0551], ["Si", 0.1661, 0.1663, 0.0546], ["Si", 0.3342, 0.5004, 0.0541], ["Si", 0.5012, 0.8343, 0.0551], ["Si", 0.5006, 0.3342, 0.0551], ["Si", 0.6663, 0.6667, 0.0548], ["Si", 0.8334, 0.999, 0.055], ["Si", 0.6663, 0.1657, 0.0546], ["Si", 0.8347, 0.4996, 0.0553], ["Si", 0.9994, 0.8333, 0.0551], ["Si", 0.9994, 0.3323, 0.055], ["C", 0.1667, 0.5, 0.0688], ["C", 0.3333, 0.8333, 0.0688], ["C", 0.1667, 1.0, 0.0688], ["C", 0.3333, 0.3333, 0.0688], ["C", 0.5, 0.6667, 0.0688], ["C", 0.5, 0.1667, 0.0688], ["C", 0.6667, 0.5, 0.0688], ["C", 0.8333, 0.8333, 0.0688], ["C", 0.6667, 1.0, 0.0688], ["C", 0.8333, 0.3333, 0.0688], ["C", 0.0, 0.6667, 0.0688], ["C", 0.0, 0.1667, 0.0688], ["Si", 0.1667, 0.5, 0.1102], ["Si", 0.3333, 0.8333, 0.1102], ["Si", 0.1667, 1.0, 0.1102], ["Si", 0.3333, 0.3333, 0.1102], ["Si", 0.5, 0.6667, 0.1102], ["Si", 0.5, 0.1667, 0.1102], ["Si", 0.6667, 0.5, 0.1102], ["Si", 0.8333, 0.8333, 0.1102], ["Si", 0.6667, 1.0, 0.1102], ["Si", 0.8333, 0.3333, 0.1102], ["Si", 0.0, 0.6667, 0.1102], ["Si", 0.0, 0.1667, 0.1102], ["C", 0.1667, 0.6667, 0.124], ["C", 0.3333, 0.0, 0.124], ["C", 0.1667, 0.1667, 0.124], ["C", 0.3333, 0.5, 0.124], ["C", 0.5, 0.8333, 0.124], ["C", 0.5, 0.3333, 0.124], ["C", 0.6667, 0.6667, 0.124], ["C", 0.8333, 0.0, 0.124], ["C", 0.6667, 0.1667, 0.124], ["C", 0.8333, 0.5, 0.124], ["C", 0.0, 0.8333, 0.124], ["C", 0.0, 0.3333, 0.124], ["Si", 0.1667, 0.6667, 0.1653], ["Si", 0.3333, 0.0, 0.1653], ["Si", 0.1667, 0.1667, 0.1653], ["Si", 0.3333, 0.5, 0.1653], ["Si", 0.5, 0.8333, 0.1653], ["Si", 0.5, 0.3333, 0.1653], ["Si", 0.6667, 0.6667, 0.1653], ["Si", 0.8333, 0.0, 0.1653], ["Si", 0.6667, 0.1667, 0.1653], ["Si", 0.8333, 0.5, 0.1653], ["Si", 0.0, 0.8333, 0.1653], ["Si", 0.0, 0.3333, 0.1653], ["C", 1.0, 0.5, 0.179], ["C", 0.1667, 0.8333, 0.179], ["C", 0.0, 0.0, 0.179], ["C", 0.1667, 0.3333, 0.179], ["C", 0.3333, 0.6667, 0.179], ["C", 0.3333, 0.1667, 0.179], ["C", 0.5, 0.5, 0.179], ["C", 0.6667, 0.8333, 0.179], ["C", 0.5, 1.0, 0.179], ["C", 0.6667, 0.3333, 0.179], ["C", 0.8333, 0.6667, 0.179], ["C", 0.8333, 0.1667, 0.179], ["Si", 1.0, 0.5, 0.2204], ["Si", 0.1667, 0.8333, 0.2204], ["Si", 0.0, 0.0, 0.2204], ["Si", 0.1667, 0.3333, 0.2204], ["Si", 0.3333, 0.6667, 0.2204], ["Si", 0.3333, 0.1667, 0.2204], ["Si", 0.5, 0.5, 0.2204], ["Si", 0.6667, 0.8333, 0.2204], ["Si", 0.5, 1.0, 0.2204], ["Si", 0.6667, 0.3333, 0.2204], ["Si", 0.8333, 0.6667, 0.2204], ["Si", 0.8333, 0.1667, 0.2204], ["C", 0.1667, 0.6667, 0.2342], ["C", 0.3333, 0.0, 0.2342], ["C", 0.1667, 0.1667, 0.2342], ["C", 0.3333, 0.5, 0.2342], ["C", 0.5, 0.8333, 0.2342], ["C", 0.5, 0.3333, 0.2342], ["C", 0.6667, 0.6667, 0.2342], ["C", 0.8333, 0.0, 0.2342], ["C", 0.6667, 0.1667, 0.2342], ["C", 0.8333, 0.5, 0.2342], ["C", 0.0, 0.8333, 0.2342], ["C", 0.0, 0.3333, 0.2342], ["H", 0.1667, 0.6667, 0.2576], ["H", 0.3333, 0.0, 0.2576], ["H", 0.1667, 0.1667, 0.2576], ["H", 0.3333, 0.5, 0.2576], ["H", 0.5, 0.8333, 0.2576], ["H", 0.5, 0.3333, 0.2576], ["H", 0.6667, 0.6667, 0.2576], ["H", 0.8333, 0.0, 0.2576], ["H", 0.6667, 0.1667, 0.2576], ["H", 0.8333, 0.5, 0.2576], ["H", 0.0, 0.8333, 0.2576], ["H", 0.0, 0.3333, 0.2576], ["N", 0.709, 0.5533, 0.6729], ["O", 0.8957, 0.4813, 0.6838], ["O", 0.4854, 0.1817, 0.8538], ["O", 0.3686, 0.5859, 0.6816], ["O", 0.3378, 0.3071, 0.6967], ["O", 0.2689, 0.4936, 0.8053], ["O", 0.1935, 0.3486, 0.7601], ["O", 0.8397, 0.1378, 0.9642], ["O", 0.9332, 0.7779, 0.9186], ["Zr", 0.2212, 0.7658, 0.876], ["Si", 0.0555, 0.8835, 0.9409], ["O", 0.9612, 0.946, 0.636], ["Zr", 0.6112, 0.2233, 0.8196], ["O", 0.2766, 0.5334, 0.927], ["N", 0.7706, 0.6917, 0.7568], ["Si", 0.121, 0.4413, 0.9422], ["O", 0.3472, 0.188, 0.9649], ["Si", 0.933, 0.8016, 0.8207], ["Zr", 0.7975, 0.781, 0.6575], ["O", 0.4656, 0.986, 0.9637], ["N", 0.3291, 0.9893, 0.6889], ["O", 0.6158, 0.6859, 0.9029], ["Si", 0.1834, 0.2653, 0.8656], ["Zr", 0.2914, 0.1284, 0.7206], ["Si", 0.8699, 0.3852, 0.7756], ["O", 0.3439, 0.0648, 0.8081], ["N", 0.8451, 0.1745, 0.6422], ["N", 0.8387, 0.9785, 0.7446], ["O", 0.0199, 0.5992, 0.8776], ["Si", 0.6915, 0.4919, 0.949], ["O", 0.785, 0.2094, 0.8768], ["Si", 0.2091, 0.9467, 0.7847], ["N", 0.352, 0.7279, 0.8479], ["O", 0.0895, 0.8291, 0.8075], ["Si", 0.3642, 0.8073, 0.7572], ["O", 0.9123, 0.809, 0.855], ["O", 0.1475, 0.3221, 0.9625], ["N", 0.1693, 0.3855, 0.6396], ["Si", 0.8047, 0.8517, 0.7722], ["N", 0.5409, 0.205, 0.7147], ["O", 0.232, 0.9438, 0.8606], ["N", 0.4952, 0.9308, 0.7344], ["Si", 0.3398, 0.5654, 0.8392], ["O", 0.0449, 0.4885, 0.7725], ["O", 0.8676, 0.1992, 0.6981], ["Zr", 0.3612, 0.5026, 0.7191], ["N", 0.788, 0.637, 0.8117], ["O", 0.0044, 0.1628, 0.8668], ["N", 0.5371, 0.5084, 0.9594], ["Si", 0.3302, 0.9966, 0.6514], ["O", 0.867, 0.6587, 0.6317], ["Si", 0.6222, 0.5388, 0.8306], ["O", 0.5753, 0.1709, 0.7737], ["O", 0.3436, 0.7154, 0.9657], ["Zr", 0.7659, 0.5851, 0.7171], ["O", 0.6034, 0.0255, 0.6809], ["Zr", 0.5682, 0.8455, 0.8309], ["Zr", 0.6489, 0.0144, 0.769], ["Si", 0.2058, 0.504, 0.7739], ["O", 0.6731, 0.4926, 0.8597], ["N", 0.555, 0.4112, 0.8012], ["O", 0.2201, 0.4322, 0.8581], ["O", 0.2324, 0.8442, 0.7608], ["Zr", 0.8673, 0.4099, 0.8949], ["O", 0.0493, 0.5055, 0.9654], ["Si", 0.8387, 0.0894, 0.8792], ["O", 0.8195, 0.3708, 0.8087], ["O", 0.3445, 0.6723, 0.6327], ["N", 0.6713, 0.8431, 0.9606], ["N", 0.2765, 0.2738, 0.8951], ["Si", 0.7144, 0.5478, 0.7806], ["O", 0.5659, 0.557, 0.7181], ["Si", 0.3368, 0.5318, 0.6481], ["O", 0.9215, 0.9197, 0.7988], ["Zr", 0.7841, 0.6705, 0.8888], ["O", 0.8961, 0.8, 0.7021], ["O", 0.823, 0.6365, 0.9662], ["O", 0.1828, 0.8642, 0.6355], ["O", 0.799, 0.948, 0.6844], ["O", 0.1215, 0.3906, 0.7068], ["Si", 0.7666, 0.0791, 0.6729], ["O", 0.6603, 0.8168, 0.6353], ["Si", 0.5792, 0.2788, 0.7483], ["O", 0.6643, 0.8443, 0.788], ["Si", 0.3153, 0.0972, 0.8446], ["N", 0.2029, 0.0769, 0.7641], ["O", 0.4614, 0.9811, 0.6349], ["Si", 0.8249, 0.5086, 0.6536], ["N", 0.2435, 0.2047, 0.835], ["Zr", 0.4929, 0.3562, 0.6647], ["O", 0.441, 0.3074, 0.7511], ["O", 0.6816, 0.3649, 0.6361], ["Si", 0.493, 0.029, 0.7049], ["Si", 0.8991, 0.9471, 0.7128], ["O", 0.4464, 0.8586, 0.7886], ["O", 0.7203, 0.9469, 0.8608], ["Si", 0.3208, 0.847, 0.9497], ["Zr", 0.2196, 0.192, 0.9329], ["O", 0.9963, 0.3654, 0.9181], ["O", 0.1779, 0.0001, 0.9194], ["N", 0.3624, 0.1652, 0.6392], ["N", 0.3158, 0.631, 0.7501], ["N", 0.9871, 0.9863, 0.96], ["Zr", 0.003, 0.2258, 0.7337], ["N", 0.463, 0.4865, 0.6365], ["O", 0.0625, 0.0881, 0.7104], ["N", 0.747, 0.4846, 0.9151], ["O", 0.9642, 0.4905, 0.6345], ["N", 0.1605, 0.833, 0.9627], ["Zr", 0.312, 0.2674, 0.7916], ["Zr", 0.4975, 0.6535, 0.9365], ["O", 0.6549, 0.0643, 0.8143], ["O", 0.6747, 0.3477, 0.9657], ["O", 0.8393, 0.0293, 0.9128], ["O", 0.847, 0.233, 0.7607], ["Zr", 0.004, 0.3679, 0.6679], ["Si", 0.8259, 0.9922, 0.9477], ["N", 0.7542, 0.4364, 0.7557], ["O", 0.324, 0.8229, 0.9151], ["N", 0.5203, 0.6199, 0.8351]]}, "definitions": "The barrier for holes is the channel's valence edge less the insulator's, and that for electrons is the insulator's conduction edge less the channel's. By our own rule, the glass's valence edge passes over one filled level for every 20 anions, which in oxides usually puts it 0.2 to 0.7 eV under the highest, and with nitrogen can put it further. Its conduction edge passes over up to as many empty levels that are spread over fewer than ten atoms.", "notes_on_the_results": {"known_limit": "Against 12 measured cases on GaN and SiC, ten of this method's conduction edges were within about 0.8 eV, as often high as low. MgO's was about 3 eV too low, and that of an oxide of Al and Ti 1.5 eV too high. So a change in the barrier for electrons between insulators was no better than predicting none. "}, "run_times": ["r²SCAN and HSE06 on the channel's crystal (8 atoms): 8 s on 16 vCPUs (Intel Xeon).", "melt, quench and vibrations of the glass with PET-MAD, 6 runs (115 atoms): 2,678 to 3,221 s each on 4 vCPUs (AMD EPYC).", "r²SCAN relaxation of the glass in the DFT code, 6 runs (115 atoms): 115 to 345 s each on 16 vCPUs (AMD EPYC).", "levels of the glass in the DFT code, once with HSE06 and twice with dielectric-dependent PBE0, 6 runs (115 atoms): 220 to 554 s each on 16 vCPUs (AMD EPYC, Intel Xeon).", "melt and quench of the insulator on the channel with PET-MAD, 10 runs (288 atoms): 676 to 1,697 s each on 16 vCPUs (AMD EPYC, Intel Xeon).", "r²SCAN relaxation of the stack in the DFT code, 10 runs (384 atoms): 185 to 578 s each on 16 vCPUs (AMD EPYC, Intel Xeon)."]}